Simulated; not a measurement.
{"formula": "SrGa7", "space_group": "C2/m", "property": "electric field gradients and quadrupole couplings", "method": {"name": "r²SCAN", "program": "dft", "known_error": "In our tests on 74 crystals, 83 quadrupole couplings of various elements lay typically 10% from the measured ones, and within 25% four times in five, though small ones can be far off."}, "notes": ["The gradients are for atoms at rest. Vzz is the tensor's principal value of largest size. A coupling is the size of eQVzz/h, for the isotope's tabulated quadrupole moment Q (Stone, IAEA, INDC(NDS)-0833, 2021). A site's number counts its element's sites in the structure's order."], "caution": "Some of these results are doubtful; see the notes after them.", "structure": {"cell": {"a": 10.751, "b": 6.846, "c": 4.982, "beta": 113.01}, "sites": [["Sr", "2a", 0, 0, 0], ["Ga", "2b", 0, 0.5, 0], ["Ga", "4i", 0.2566, 0, 0.7217], ["Ga", "8j", 0.1311, 0.3165, 0.6468]], "relaxed_in": "r²SCAN", "starting_structure": "a calculated one from the Alexandria database"}, "values": {"sites": {"Sr": {"Vzz_1e21_V_per_m2": -3.1, "asymmetry": 0.9, "isotope": "87Sr", "quadrupole_coupling_size_MHz": 22.9, "highest_NQR_line_MHz": 3.55}, "Ga1": {"Vzz_1e21_V_per_m2": -9.4, "asymmetry": 0.97, "Vzz_axis": "towards a neighbouring Ga", "isotope": "69Ga", "quadrupole_coupling_size_MHz": 38.9, "highest_NQR_line_MHz": 22.3}, "Ga2": {"Vzz_1e21_V_per_m2": 7.14, "asymmetry": 0.18, "Vzz_axis": "at 75° to its shortest bond (to Ga)", "isotope": "69Ga", "quadrupole_coupling_size_MHz": 29.5, "highest_NQR_line_MHz": 14.8}, "Ga3": {"Vzz_1e21_V_per_m2": 7.37, "asymmetry": 0.77, "Vzz_axis": "at 90° to its shortest bond (to Ga)", "isotope": "69Ga", "quadrupole_coupling_size_MHz": 30.5, "highest_NQR_line_MHz": 16.7}}}, "ground_state": {"method": "r²SCAN", "program": "dft", "energy_above_hull_meV_per_atom": 135, "magnetic_order": "none"}, "notes_on_the_results": {"notes": ["By Löwdin's projections, Ga1's p orbital along the axis of Vzz holds 0.75 electrons, and the two across it 0.63 each on average; Ga2's p orbital along the axis of Vzz holds 0.61 electrons, and the two across it 0.74 each on average; Ga3's p orbital along the axis of Vzz holds 0.57 electrons, and the two across it 0.71 each on average. These counts move charge from anions to cations, so they compare only between sites with like neighbours, and to about 0.03 electron. In our tests an imbalance of under 0.2 electron followed the gradient poorly.", "At Sr, a coarser mesh of k-points may change the gradient by up to a quarter, or by 0.04 × 10²¹ V/m² where it is small.", "Where the asymmetry is near 1, Vzz's sign and axis say little."]}, "run_times": {"this_property": ["r²SCAN single point with electric field gradients, 2 runs (8 atoms): 18 s (2,304 k-points) and 24 s (1,248 k-points) on 16 vCPUs.", "r²SCAN single point (8 atoms, 576 k-points): 10 s on 16 vCPUs (Intel Xeon).", "Together these used 14 vCPU-minutes."]}}